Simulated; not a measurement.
{"formula": "Sc2FeGeSi", "space_group": "C2/m", "property": "relaxed structure and formation energy", "method": {"name": "r²SCAN", "program": "dft", "known_error": "On magnetic metals in our tests, it missed measured formation enthalpies by 0.08 eV per atom and volumes by 2% on average. Its competing phases and elements may have used any of our builds. Put on one zero, their energies agreed within 0.13 meV per atom in nine of ten, but about one magnetic run in fifty ended in another state."}, "notes": ["A learned potential took the relaxation's first steps, and DFT finished it. No distortion of lower symmetry was looked for, except any that an order of spins or orbitals brings, so the crystal may be unstable against one.", "The hull is built from a list of measured and predicted phases of these elements, in the same method. Most of those were relaxed by a learned potential and then loosely by DFT, which in a few left the potential's cell as it was.", "In our tests the cohesive energies of 22 transition metals missed by 0.4 eV per atom on average, and a compound carries its elements' errors in proportion.", "The states at the Fermi level are averaged over about 0.1 eV.", "A label such as Sc1 counts that element's sites, in the structure's order.", "Our list of phases has no other structure of this formula, so none was compared.", "r²SCAN puts the magnetic metals Cr, Fe and Co too low in energy beside many of their compounds, so one that has been made can seem unstable, most of all where that element is among its competing phases. In our tests, the formation energies of CoSb, Co₂P, Zr₂Co, HfCo₂, FeGe, FeSi and Cr₃Si lay about 0.1 to 0.2 eV per atom above measured ones, but those of Pt's alloys with Cr or Fe (CrPt₃, FePt, FePt₃ and Fe₃Pt) lay about as far below.", "r²SCAN can give a metal moments that are too large, or that the real one lacks, and can choose the wrong order."], "caution": "Some of these results are doubtful; see the notes after them.", "values": {"formation_energy_eV_per_atom": -0.666, "energy_above_hull_meV_per_atom": 79, "cohesive_energy_eV_per_atom": 4.92, "band_gap_eV": 0.0, "states_at_fermi_level_per_eV_per_atom": 0.35, "unenhanced_sommerfeld_coefficient_mJ_per_K2_per_mol_of_atoms": 0.84, "density_g_per_cm3": 4.79, "volume_Å3_per_atom": 17.09, "magnetic_order": "antiferromagnetic", "kind_of_order_is_decided_in_this_method": true, "net_moment_μB_per_formula_unit": 0.0, "dimensions_of_bonding": 3, "is_polar": false, "nearest_neighbours_Å": {"Fe–Ge": 2.34, "Fe–Si": 2.38, "Sc–Ge": 2.77, "Sc–Si": 2.77}, "neighbours": {"Sc1": "2 Si at 2.77 Å, 4 Fe (2 at 2.87, 1 at 2.99 and 1 at 3.01 Å), 5 Ge (2 at 2.91, 2 at 2.95 and 1 at 3.17 Å) and 5 Sc at 3.36 to 3.61 Å", "Sc2": "1 Ge at 2.77 Å, 5 Si (2 at 2.85, 2 at 2.88 and 1 at 2.97 Å), 2 Fe at 3.06 Å and 7 Sc at 3.27 to 3.61 Å", "Fe": "3 Ge (2 at 2.34 and 1 at 2.45 Å), 1 Si at 2.38 Å and 6 Sc at 2.87 to 3.06 Å", "Ge": "3 Fe (2 at 2.34 and 1 at 2.45 Å), 1 Ge at 2.60 Å and 6 Sc at 2.77 to 3.17 Å", "Si": "1 Fe at 2.38 Å, 1 Si at 2.41 Å (Fe–Si–Si 115°) and 7 Sc at 2.77 to 2.97 Å"}, "shortest_distances_of_other_pairs_Å": {"Fe–Fe": 3.19, "Ge–Si": 3.77}, "lowest_mixture_of_other_formulas": [{"formula": "ScFe2Si2", "space_group": "Pbcm", "share_of_atoms": 0.5, "formation_energy_eV_per_atom": -0.567, "structure_is_from": "the Materials Project"}, {"formula": "Sc5Ge3", "space_group": "P6_3/mcm", "share_of_atoms": 0.267, "formation_energy_eV_per_atom": -0.919, "structure_is_from": "the Materials Project"}, {"formula": "Sc4Ge3", "space_group": "I-43d", "share_of_atoms": 0.233, "formation_energy_eV_per_atom": -0.928, "structure_is_from": "OQMD"}], "energy_above_that_mixture_meV_per_atom": 79}, "structure": {"cell": {"a": 10.036, "b": 4.038, "c": 9.537, "beta": 117.83}, "sites": [["Sc", "4i", 0.0039, 0, 0.3258], ["Sc", "4i", 0.184, 0, 0.1021], ["Fe", "4i", 0.2803, 0, 0.6414], ["Ge", "4i", 0.3536, 0, 0.4297], ["Si", "4i", 0.4874, 0, 0.1198]], "relaxed_in": "r²SCAN", "before_relaxation": {"source": "a calculated one from the Open Quantum Materials Database", "space_group": "C2/m", "cell": {"a": 10.02, "b": 4.026, "c": 9.48, "beta": 118.38}, "sites": [["Sc", "4i", 0.0013, 0, 0.3256], ["Sc", "4i", 0.1822, 0, 0.1043], ["Fe", "4i", 0.2779, 0, 0.6342], ["Ge", "4i", 0.3515, 0, 0.4292], ["Si", "4i", 0.4917, 0, 0.1246]]}}, "notes_on_the_results": {"notes": ["The formation energy is relative to hcp Sc (ferromagnetic in r²SCAN, unlike the real metal; the moments lower that metal by about 40 meV per Sc atom), ferromagnetic bcc Fe, diamond Ge and diamond Si.", "In its magnetic order, a distortion shifts atoms by up to 0.04 Å, which is averaged out in the structure that is given."]}, "run_times": {"relaxation_and_ground_state": ["The learned potential PET-OMat, first guess at the structure, which DFT may not use (10 atoms): 16 s on 4 vCPUs (AMD EPYC).", "r²SCAN single point, 2 runs (10 atoms): 21 s (240 k-points, light settings) and 35 s (64 k-points, spin-polarised) on 4 vCPUs (Intel Xeon).", "r²SCAN single point, 26 runs (spin-polarised): from 8 s (20 atoms, 120 k-points, light settings) to 4.4 min (40 atoms, 196 k-points) on 16 vCPUs, summing to 20 min.", "r²SCAN relaxation, 6 runs (spin-polarised): from 54 s (10 atoms, 240 k-points, 8 steps) to 2.0 min (40 atoms, 60 k-points, 6 steps) on 16 vCPUs (Intel Xeon), summing to 7.7 min.", "r²SCAN single point with band energies (20 atoms, 392 k-points, bands at 370 k-points, spin-polarised): 4.0 min on 16 vCPUs (Intel Xeon).", "Together these used 8.5 vCPU-hours."]}}